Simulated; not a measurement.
{"formula": "YPtCuIn", "space_group": "F-43m", "property": "orbital make-up of the electronic states", "method": {"name": "r²SCAN, with Löwdin's projections of the states", "program": "our DFT code", "known_error": "In our tests on 61 crystals, our DFT code and VASP agreed within 0.05 eV on a centre and 1 point on a share nine times in ten, but another choice of orbitals often changes a share by 10 to 60% of itself, and typically moves a centre by 0.1 eV, or by 0.3 for an early metal's d and 0.7 for a metal's p."}, "notes": ["Our DFT code projects the states on free atoms' orbitals, made orthogonal by Löwdin's method, and our own script averages over energy, so counts and shares are approximate.", "A shell's centre is the mean energy of the middle 80% of its filled states, over all its element's atoms, and its marks are the means around their 10% and 90% points. Its count includes its share of the bonds, so a formally empty shell has one too.", "Energies are from the Fermi level, and states are counted down to −12 eV, or −17 for Y 4d, In 5s and In 5p. A shell may have gaps between its marks, so its centre is a mean and needn't be a level. Weight in a distant band can pull a mark far out, and the centre too.", "Densities of states are of both spins, and are converged to about 5%, except beside narrow peaks and in dips. Those at the Fermi level are averaged over about 0.1 eV, so beside a steep edge they take in its tail.", "The rest of the states lies in shells that aren't named, such as most elements' outer s, or in no orbital, as between the atoms. Most metals' empty p shells aren't projected on, so their neighbours' counts and shares take in part of that weight.", "The d shell of Y is wide enough to take in part of the neighbours' states, so its weight in the filled states and at the Fermi level can be too high.", "These states are calculated without spin–orbit coupling, which would split In 5p and Pt 5d."], "values": {"filled_shells": {"Y 4d": {"electrons_per_atom": 2.3, "centre_eV": -2.8, "lower_mark_eV": -5.8, "upper_mark_eV": -0.3}, "Pt 5d": {"electrons_per_atom": 9.0, "centre_eV": -3.28, "lower_mark_eV": -4.4, "upper_mark_eV": -2.0}, "Cu 3d": {"electrons_per_atom": 9.7, "centre_eV": -3.01, "lower_mark_eV": -3.7, "upper_mark_eV": -2.4}, "In 5s": {"electrons_per_atom": 1.2, "centre_eV": -6.19, "lower_mark_eV": -7.9, "upper_mark_eV": -1.6}, "In 5p": {"electrons_per_atom": 2.4, "centre_eV": -3.0, "lower_mark_eV": -5.4, "upper_mark_eV": -0.4}}, "states_at_the_fermi_level_per_eV_per_atom": 0.48, "mean_states_per_eV_per_atom_in_ranges_from_the_fermi_level": {"−1.5 to 0 eV": 0.48, "−0.3 to 0 eV": 0.47, "0 to 0.3 eV": 0.51, "0 to 1.5 eV": 0.3}, "shares_at_the_fermi_level_percent": {"Y 4d": 38, "In 5p": 27, "Pt 5d": 14, "Cu 3d": 7, "In 5s": 2, "the rest": 12}, "states_at_the_fermi_level_per_eV_per_atom_of_its_element": {"Y 4d": 0.74, "Pt 5d": 0.28, "Cu 3d": 0.13, "In 5s": 0.034, "In 5p": 0.53}}, "structure": {"cell": {"a": 6.698}, "sites": [["Y", "4a", 0, 0, 0], ["Pt", "4c", 0.25, 0.25, 0.25], ["Cu", "4d", 0.75, 0.75, 0.75], ["In", "4b", 0.5, 0.5, 0.5]], "relaxed_in": "r²SCAN", "starting_structure": "a calculated one from the Open Quantum Materials Database"}, "ground_state": {"method": "r²SCAN", "program": "our DFT code", "energy_above_hull_meV_per_atom": 154, "magnetic_order": "none"}, "notes_on_the_results": {"notes": ["Within 1.5 eV of the Fermi level the density of states, per eV and atom and averaged over about 0.1 eV, is highest (0.55) at −0.75 eV. Within 1.5 eV of the Fermi level it is lowest (0.16) at +0.95 eV."]}, "run_times": {"this_property": ["Our DFT code, r²SCAN single point with density of states (4 atoms, 9×9×9 k-mesh, 17×17×17 k-mesh for the density of states): 21 s on 4 vCPUs (Intel Xeon)."]}}